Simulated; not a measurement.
{"formula": "SrY(BO3)2", "space_group": "R-3", "property": "plasma frequency and Fermi velocity", "method": {"name": "r²SCAN", "program": "The DFT code and BoltzTraP2 26.3.1", "known_error": "In our tests on 28 metals, its plasma frequencies missed the measured ones by 13% in the median and were mostly too high, most of all in the magnets Fe and FeSn, at 1.7 and 2.6 times the measured."}, "notes": ["BoltzTraP2 interpolated the bands from 892 irreducible k-points. The sums over the Fermi surface are at 300 K, without spin–orbit coupling. The plasma frequency is Drude's, unscreened. All electrons are taken to have one mean free path λ, which isn't calculated. Correlations that make electrons heavier are left out.", "These are the figures of the magnetic order that is given, and can change much with that order.", "The remaining notes are on the crystal's structure and ground state.", "r²SCAN can give a metal moments that are too large, or that the real one lacks, and can choose the wrong order."], "caution": "The crystal's structure or ground state is in some doubt; see the notes after the results.", "values": {"plasma_frequency_eV": 0.98, "rms_fermi_velocity_1e5_m_per_s": 0.92, "resistivity_times_mean_free_path_1e-16_ohm_m2": 51.3, "lowest_plasma_frequency_eV": 0.57, "highest_plasma_frequency_eV": 1.13, "resistivity_times_mean_free_path_along_best_axis_1e-16_ohm_m2": 40.1, "resistivity_times_mean_free_path_along_worst_axis_1e-16_ohm_m2": 117, "spin_polarisation_of_current_percent": -100}, "structure": {"cell": {"a": 5.124, "c": 17.568}, "sites": [["Sr", "3a", 0, 0, 0], ["Y", "3b", 0, 0, 0.5], ["B", "6c", 0, 0, 0.244], ["O", "18f", 0.0295, 0.2804, 0.2445]], "relaxed_in": "r²SCAN", "starting_structure": "a calculated one from the Alexandria database"}, "ground_state": {"method": "r²SCAN", "program": "dft", "energy_above_hull_meV_per_atom": 117, "magnetic_order": "ferromagnetic", "kind_of_order_is_decided_in_this_method": false}, "notes_on_the_results": {"notes": ["The plasma frequency is 1.13 eV in the ab plane and 0.57 along c, with a root mean square of 0.98.", "The resistivity times λ is 40.1 × 10⁻¹⁶ Ω m² in the ab plane and 117 along c, with a harmonic mean of 51.3.", "The mean plasma frequency is 0.00 eV for the majority spin and 0.98 eV for the minority spin, which add in squares. In these sums the two spins have 0.00 and 0.58 states per eV and atom. With one relaxation time, the current's spin polarisation is 100%, in favour of the minority spin.", "The remaining notes are on the crystal's structure and ground state.", "The magnetic order is undecided, since a rougher run with opposed spins, which are slight within the atomic spheres, ended near or below parallel spins and wasn't followed up.", "The crystal's carriers and moments are those of holes in its anions' p bands. A functional without exact exchange spreads such holes too far, and so can a hybrid on the same symmetric structure. A real crystal would probably trap them, on single anions or in bonds between two, and not be a magnetic metal."]}, "run_times": {"this_property": ["r²SCAN single point with band energies, 5 runs (10 atoms, 700 k-points, spin-polarised): from 14 s (bands at 114 k-points) to 24 s (bands at 892 k-points) on 16 vCPUs (AMD EPYC), summing to 1.7 min.", "BoltzTraP2, band interpolation and Boltzmann transport, 3 runs (10 atoms, 5 bands): from 3 s (114 irreducible k-points) to 5 s (892 irreducible k-points) on 4 vCPUs (Intel Xeon), summing to 11 s.", "Together these used 27 vCPU-minutes."]}}